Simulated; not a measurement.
{"formula": "Ba8PdAu2P", "space_group": "P2/m", "property": "orbital make-up of the electronic states", "method": {"name": "r²SCAN, with Löwdin's projections of the states", "program": "our DFT code", "known_error": "In our tests on 61 crystals, our DFT code and VASP agreed within 0.05 eV on a centre and 1 point on a share nine times in ten, but another choice of orbitals often changes a share by 10 to 60% of itself, and typically moves a centre by 0.1 eV, or by 0.3 for an early metal's d and 0.7 for a metal's p."}, "notes": ["Our DFT code projects the states on free atoms' orbitals, made orthogonal by Löwdin's method, and our own script averages over energy, so counts and shares are approximate.", "A shell's centre is the mean energy of the middle 80% of its filled states, over all its element's atoms, and its marks are the means around their 10% and 90% points. Its count includes its share of the bonds, so a formally empty shell has one too.", "Energies are from the Fermi level, and states are counted down to −12 eV, or −17 for Ba 5p and P 3p. A shell may have gaps between its marks, so its centre is a mean and needn't be a level. Weight in a distant band can pull a mark far out, and the centre too.", "Densities of states are of both spins, and are converged to about 5%, except beside narrow peaks and in dips. Those at the Fermi level are averaged over about 0.1 eV, so beside a steep edge they take in its tail.", "The rest of the states lies in shells that aren't named, such as most elements' outer s, or in no orbital, as between the atoms. Most metals' empty p shells aren't projected on, so their neighbours' counts and shares take in part of that weight.", "The empty d shell of Ba is projected on for the shares, and not for the counts.", "The d shell of Ba is wide enough to take in part of the neighbours' states, so its weight at the Fermi level can be too high.", "These states are calculated without spin–orbit coupling, which would split Au 5d and Ba 5p."], "structure": {"cell": {"a": 7.69, "b": 9.477, "c": 7.836, "beta": 90.41}, "sites": [["Ba", "2m", 0.2773, 0, 0.3129], ["Ba", "2n", 0.2698, 0.5, 0.3067], ["Ba", "4o", 0.2094, 0.2491, 0.8203], ["Pd", "1a", 0, 0, 0], ["Au", "2l", 0.5, 0.2527, 0.5], ["P", "1b", 0, 0.5, 0]], "relaxed_in": "r²SCAN", "starting_structure": "a calculated one from the Alexandria database"}, "values": {"filled_shells": {"Ba 5p": {"electrons_per_atom": 6.0, "centre_eV": -14.47, "lower_mark_eV": -14.7, "upper_mark_eV": -14.3}, "Pd 4d": {"electrons_per_atom": 9.7, "centre_eV": -2.93, "lower_mark_eV": -3.0, "upper_mark_eV": -2.9}, "Au 5d": {"electrons_per_atom": 9.9, "centre_eV": -4.79, "lower_mark_eV": -4.9, "upper_mark_eV": -4.7}, "P 3p": {"electrons_per_atom": 5.0, "centre_eV": -2.03, "lower_mark_eV": -2.5, "upper_mark_eV": -1.2}}, "states_at_the_fermi_level_per_eV_per_atom": 0.71, "mean_states_per_eV_per_atom_in_ranges_from_the_fermi_level": {"−1.5 to 0 eV": 0.5, "−0.3 to 0 eV": 0.55, "0 to 0.3 eV": 0.72, "0 to 1.5 eV": 1.37}, "shares_at_the_fermi_level_percent": {"Ba 5d": 64, "P 3p": 3, "Pd 4d": 1, "the rest": 32}, "states_at_the_fermi_level_per_eV_per_atom_of_its_element": {"Ba 5d": 0.68, "Pd 4d": 0.047, "Au 5d": 0.015, "P 3p": 0.23}}, "ground_state": {"method": "r²SCAN", "program": "our DFT code", "energy_above_hull_meV_per_atom": 26, "magnetic_order": "none"}, "notes_on_the_results": {"notes": ["Within 1.5 eV of the Fermi level the density of states, per eV and atom and averaged over about 0.1 eV, is highest (2.00) at +0.85 eV. Unaveraged, it is under 0.002, as in a gap or a very light band, from about −1.78 to −1.23 eV."]}, "run_times": {"this_property": ["Our DFT code, r²SCAN single point with density of states, 2 runs (12 atoms, 100 k-points, 567-point k-mesh for the density of states): 69 to 80 s each on 16 vCPUs (AMD EPYC).", "Of these, the runs added for the analysis of the shells (methods run: r²SCAN) used 18 vCPU-minutes.", "Of these, the runs added for the analysis of the Fermi level (methods run: r²SCAN) used 21 vCPU-minutes.", "A calculation may also rest on runs that weren't added for it."]}}